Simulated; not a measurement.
{"formula": "V2Mn", "space_group": "I4/mmm", "property": "altermagnetism and spin splitting", "method": {"name": "r²SCAN", "program": "dft", "known_error": "Its classing of a given order agreed with a second analysis for all 137 antiferromagnets in our tests, so it is as sure as the calculated order and structure."}, "notes": ["In the calculated order, spins are opposed in all of the Mn–V pairs at 2.50 Å and in all of the V–V pairs at 2.58 Å. The real crystal's pattern can be another.", "The remaining notes are on the crystal's structure and ground state.", "r²SCAN can give a metal moments that are too large, or that the real one lacks, and can choose the wrong order."], "caution": "The crystal's structure or ground state is in some doubt; see the notes after the results.", "values": {"is_altermagnet": false, "largest_spin_moment_within_a_sphere_μB": 1.21}, "structure": {"cell": {"a": 2.896, "c": 8.851}, "sites": [["V", "4e", 0, 0, 0.3388], ["Mn", "2a", 0, 0, 0]], "relaxed_in": "r²SCAN", "starting_structure": "a calculated one from the Open Quantum Materials Database"}, "ground_state": {"method": "r²SCAN", "program": "dft", "energy_above_hull_meV_per_atom": 13, "magnetic_order": "antiferromagnetic", "kind_of_order_is_decided_in_this_method": false}, "notes_on_the_results": {"notes": ["It isn't an altermagnet, since a translation takes one spin's atoms to the other's, which makes the two spins' bands the same at every k-point. None of the orders that were searched is one.", "The remaining notes are on the crystal's structure and ground state.", "The magnetic order is undecided, since the lowest states are too close to rank with confidence."]}}